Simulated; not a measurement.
{"formula": "CeCoPa2O8", "space_group": "P2/m", "property": "electric field gradients and quadrupole couplings", "method": {"name": "r²SCAN+U (U = 1 eV on Ce and 2.3 eV on Co)", "program": "dft", "known_error": "In our tests on 74 crystals, none a known magnet or with a U, 83 quadrupole couplings lay typically 10% from the measured ones, but small ones can be far off, and in four salts with nearly degenerate d orbitals Fe's Mössbauer splittings were mostly 1.6 to 3 times too large."}, "notes": ["The gradients are for atoms at rest. Vzz is the tensor's principal value of largest size. A coupling is the size of eQVzz/h, for the isotope's tabulated quadrupole moment Q (Stone, IAEA, INDC(NDS)-0833, 2021). A site's number counts its element's sites in the structure's order.", "Spin–orbit coupling is left out, which can move the gradients at and beside Ce and Pa. In our tests it moved some heavy elements' by next to nothing, and Bi's in Bi₂Se₃ by over half.", "The gradients are those of the magnetic state, whose order, uneven filling of the orbitals or slight distortion can give a site a gradient or an asymmetry that the structure's symmetry forbids. Where it makes a site's atoms differ, the largest is given. An NQR line leaves out the hyperfine field of that order, which would split it.", "The remaining notes are on the crystal's structure and ground state.", "Few compounds of Pa have been made, so a missing competing phase is likelier than usual.", "In our tests on oxides, the gap in r²SCAN with a U missed measured ones by 0.5 eV on average, and was about as often too wide as too narrow.", "With spin–orbit coupling a gap in r²SCAN+U is usually too narrow, so it needn't be nearer the real one than the gap without.", "r²SCAN+U can choose the wrong magnetic order, or give one to a crystal that really has none."], "caution": "Some of these results are doubtful; see the notes after them.", "values": {"sites": {"Ce": {"Vzz_1e21_V_per_m2": null}, "Co": {"Vzz_1e21_V_per_m2": 6.08, "asymmetry": 0.83, "Vzz_axis": "at 85° to its shortest bond (to O)", "isotope": "59Co", "quadrupole_coupling_size_MHz": 61.7, "highest_NQR_line_MHz": 12.2}, "Pa": {"Vzz_1e21_V_per_m2": null}, "O1": {"Vzz_1e21_V_per_m2": 0.88, "asymmetry": 0.04, "isotope": "17O", "quadrupole_coupling_size_MHz": 0.542, "highest_NQR_line_MHz": 0.163}, "O2": {"Vzz_1e21_V_per_m2": -1.02, "asymmetry": 0.26, "isotope": "17O", "quadrupole_coupling_size_MHz": 0.629, "highest_NQR_line_MHz": 0.186}, "O3": {"Vzz_1e21_V_per_m2": 0.7, "asymmetry": 0.55, "isotope": "17O", "quadrupole_coupling_size_MHz": 0.43, "highest_NQR_line_MHz": 0.123}, "O4": {"Vzz_1e21_V_per_m2": -1.14, "asymmetry": 0.18, "isotope": "17O", "quadrupole_coupling_size_MHz": 0.704, "highest_NQR_line_MHz": 0.21}}}, "structure": {"cell": {"a": 5.334, "b": 3.785, "c": 7.554, "beta": 93.92}, "sites": [["Ce", "1a", 0, 0, 0], ["Co", "1c", 0, 0, 0.5], ["Pa", "2n", 0.4742, 0.5, 0.7378], ["O", "2m", 0.2126, 0, 0.7359], ["O", "2m", 0.3053, 0, 0.2325], ["O", "2n", 0.2543, 0.5, 0.9908], ["O", "2n", 0.2574, 0.5, 0.4821]], "relaxed_in": "r²SCAN+U (U = 1 eV on Ce and 2.3 eV on Co)", "starting_structure": "a calculated one from the Alexandria database"}, "ground_state": {"method": "r²SCAN+U", "program": "dft", "energy_above_hull_meV_per_atom": 23, "magnetic_order": "antiferromagnetic", "kind_of_order_is_decided_in_this_method": false}, "notes_on_the_results": {"notes": ["In 10²¹ V/m², Vzz comes out as −3.86 (asymmetry 0.44) at Ce and +11.3 (asymmetry 0.42) at Pa. That isn't given as a value, since the f shell may be partly filled, and this calculation can't be relied on for which of its orbitals are filled.", "By Löwdin's projections, Co's d orbitals hold 7.20 electrons, and dxy + dx²−y² − (dxz + dyz)/2 − dz² is +0.02, with z along the axis of Vzz. These counts move charge from anions to cations, so they compare only between sites with like neighbours, and to about 0.03 electron. A positive imbalance makes Vzz more positive, but uneven p orbitals, which aren't counted, often outweigh it.", "Where the asymmetry is near 1, Vzz's sign and axis say little.", "The remaining notes are on the crystal's structure and ground state.", "The magnetic order is undecided, since the lowest states are too close to rank with confidence.", "The gap depends on the order: in r²SCAN+U and on the same k-points, another state, with a net moment of 3.0 μB per formula unit, has a gap that is 0.08 eV narrower.", "The electrons with a U may settle in several states, and this is the lowest that a search found in this cell."]}, "run_times": {"this_property": ["r²SCAN+U single point with electric field gradients (24 atoms, 120 k-points, spin-polarised): 49 s on 16 vCPUs (AMD EPYC).", "r²SCAN+U single point (24 atoms, 120 k-points, spin-polarised): 1.9 min on 16 vCPUs (Intel Xeon).", "Together these used 44 vCPU-minutes."]}}